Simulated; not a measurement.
{"formula": "Mn2CrGe", "space_group": "F-43m", "property": "optical response and colour of a metal", "method": {"name": "r²SCAN", "program": "dft", "known_error": "In our tests on 21 metals, its reflectance near 633 nm missed the measured one by 4 percentage points in the median, but by 19 to 28 in copper, TiN and AuAl₂, and in an earlier test by 38 in VN."}, "notes": ["The spectrum is that of independent particles, without local fields or spin–orbit coupling. The free electrons' damping isn't calculated, but taken as 0.1 eV. The transitions between bands are smeared by 0.1 eV, and their lifetimes, which would smooth peaks and dips, are left out.", "A reflectance is a flat surface's at normal incidence, and the colour is that of its mirror reflection in daylight. They and ε are means over polarisations. The film is free-standing and has that mean ε, and the sunlight is AM1.5G. The sphere is far smaller than the wavelength, and a value for a range is a mean over photon energy. The dip is the lowest clear local minimum from 390 to 750 nm, and its place is only rough.", "These are the figures of the magnetic order that is given, and can change much with that order. The plasma energy and colour can be far off if the moments are false.", "The lowest plasmon is taken as the first energy at which ε₁ rises through zero with an ε₂ under 2, or under 5 if that zero is sharp. The strongest peak of energy loss can lie far higher. Over 8 eV ε₁ often grazes zero, so the plasmon can be many eV wide, and another zero could have counted. Its energy hasn't been tested against measurement.", "The remaining notes are on the crystal's structure and ground state.", "r²SCAN puts the magnetic metals Cr, Fe and Co too low in energy beside many of their compounds, so one that has been made can seem unstable, most of all where that element is among its competing phases.", "r²SCAN can give a metal moments that are too large, or that the real one lacks, and can choose the wrong order.", "r²SCAN's large moments on Mn made several metals' volumes over 5% too large in our tests."], "values": {"unscreened_plasma_energy_of_free_electrons_eV": 3.8, "lowest_plasmon_eV": 16.22, "interband_onset_eV": null, "reflectance_percent": {"450 nm": 38, "550 nm": 41, "633 nm": 43, "650 nm": 45}, "permittivity_at_633_nm": {"ε1": 3.3, "ε2": 13}, "dip_in_reflectance": {"wavelength_nm": 460, "reflectance_percent": 38}, "interband_ε2": {"0.5 eV": 6.2, "0.75 eV": 26, "1 eV": 23, "1.25 eV": 26, "1.5 eV": 20, "2 eV": 13, "3 eV": 12, "5 eV": 11}, "colour_CIELAB": {"L*": 70, "a*": -1, "b*": 2, "C*": 2}, "sunlight_absorbed_by_an_opaque_piece_percent": 51, "daylight_through_a_10_nm_film_percent": 33, "absorption_of_a_small_sphere_in_water_um2_per_um3": {"400 to 700 nm": 13, "700 to 1350 nm": 5.9}, "mean_interband_ε2_from_800_to_2500_nm": 22}, "structure": {"cell": {"a": 6.16}, "sites": [["Mn", "4a", 0, 0, 0], ["Mn", "4c", 0.25, 0.25, 0.25], ["Cr", "4b", 0.5, 0.5, 0.5], ["Ge", "4d", 0.75, 0.75, 0.75]], "relaxed_in": "r²SCAN", "starting_structure": "a calculated one from the Alexandria database"}, "ground_state": {"method": "r²SCAN", "program": "dft", "energy_above_hull_meV_per_atom": 85, "magnetic_order": "ferrimagnetic"}, "notes_on_the_results": {"notes": ["The mean ε₁ first rises through zero at 0.60 eV, but with an ε₂ of 18 that is too damped to count as a plasmon. The lowest zero that is sharp, or has little loss, is the plasmon at 16.22 eV.", "Up to 8 eV, the mean ε₂ of the transitions between bands has local peaks of 28 at 0.9 eV and 16 at 3.5 eV. It is already over 1 at 0.3 eV, the lowest energy that is looked at, so no onset is given. A clear window, in which it stays under 1 just above the plasmon, is looked for only where the plasmon lies under 5 eV.", "Between 0.5 and 5 eV, a small sphere of it in water absorbs with its most prominent peak at 2.64 eV, where its cross-section for each volume is 16 μm² per μm³ and ε is 4.3 + 12i. By 5 eV that cross-section has risen further, to 43. The sphere's plasmon needs ε₁ near −3.5 and a small ε₂.", "The remaining notes are on the crystal's structure and ground state.", "Another structure of this formula, one built by analogy with a form of Mn₂VGe, in space group Fm-3m, lies 17 meV per atom below the crystal."]}, "run_times": {"this_property": ["r²SCAN single point with independent-particle optics (4 atoms, 15×15×15 k-mesh, 65 bands, k·p interpolation between the k-points, spin-polarised): 88 s on 4 vCPUs (AMD EPYC)."]}}